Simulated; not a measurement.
{"step": "Al(CH3)2Cl* → Al(CH3)Cl* + CH3*", "face": "NiAl(110)", "about": "Part of a network of reactions for the thermal atomic layer deposition of NiAl on itself. The slab was cut from the crystal at rev-vdW-DF2's lattice (a = 2.881 Å), and is 6.2 Å thick, with its lowest 50% of atoms held and Al and Ni outermost. In rev-vdW-DF2 it had the lowest surface energy of 8 endings of 5 low-index faces that aren't polar, each in its smallest cell, at chemical potentials midway between those of the film's equilibria with its two neighbouring solids. In rev-vdW-DF2's tests of this slab with Cl, CO and an adatom, a finer k-mesh than the energies' moved an energy of adsorption by up to 0.02 eV (1.2%), a wider cell (where the site was the same) by 0.01 eV (1.1%), and more held layers by 0.04 eV (2.9%), where the percentages are of those energies' mean size.", "method": "Plane-wave PAW DFT in our DFT code. rev-vdW-DF2 made the structures and vibrations, from starts that learned potentials proposed, and r²SCAN+rVV10, optB88-vdW and RPBE are single points on those structures. optB88-vdW is close kin to rev-vdW-DF2, so their agreement shows little, and RPBE has no dispersion, so it binds large fragments too weakly. A star marks what is adsorbed. Each fragment is alone in its cell on a clean face, where a film that grows is crowded and rough. Energies are electronic, with no zero-point energy unless they say so. The slab is Al32Ni32, with its lowest 32 atoms held, in a cell of 0.94 nm² by 25 Å, with a dipole correction. Its k-mesh is 2×2 shifted for structures and 3×3 for energies, which are extrapolated from a Gaussian smearing of 0.2 eV. Each energy had a search for lower electronic states. rev-vdW-DF2's also tested for a magnet, and the other methods have spin only where it found one. Wavenumbers are with the slab held still, so by the reduced mass the stretch of a bond to one of its atoms is too low, by up to about half where that atom is much the lighter. Reactants and products are each at their lowest found, and apart, from runs that aren't among those timed here. For a metal complex that any cycle doses, a whole silane, H2, O2, O3 and N2O, that is only among the forms in which it lands from the gas. Free molecules and solids were relaxed in rev-vdW-DF2 too, in cells and meshes of their own, and each method has one cutoff for them and the slab. Atoms count as bonded within 1.22 times the sum of their covalent radii plus 0.1 Å, and hollows of different stacking aren't told apart.", "search": "The learned potential PET-MAD began 18 scans and 40 guesses with the bonds half made, and refined the lowest, which it also tried at 24 other places. Another learned potential climbed from 32 copies of the lowest tops. DFT tried 4 of the lowest paths, and a lower one may exist. Moves between sites and conformers are taken to be faster than the step. One calculator jumped between all these structures, which is the likely cause of any warning on its trajectory's energy.", "known_errors": ["Against 15 barriers of small molecules on Ru, Rh, Ir and NiAl, derived from measurements (three are those of functionals that match molecular beams, one of them RPBE), the mean absolute error was 0.41 eV (46% of the mean size) in rev-vdW-DF2, 0.50 (55%) in r²SCAN+rVV10, 0.35 (39%) in optB88-vdW and 0.16 (18%) in RPBE. On average rev-vdW-DF2 put the 7 from the gas 0.56 eV (77%) too low, the 5 splittings on the surface 0.29 eV (31%) too low and the 3 recombinations 0.28 eV (22%) too high. In rev-vdW-DF2, 29 differences between them of over 0.2 eV (0.87 on average) were 58% off, and 86% had the right sign. So rev-vdW-DF2 missed our pass mark (0.2 eV and 25%, with differences under 50% off and 85% right in sign). RPBE met it. Trends between faces are barely tested. No measured case had a halogen, a precursor or a large ligand, or was on Mo or a silicide.", "In all 26 whole reactions that were checked against tabulated enthalpies (of metal halides, carbonyls and RuO₄), all four methods put the way from the gaseous precursor to the film too far uphill, by a mean 1.6 to 1.9 eV a molecule (47% to 57% of the mean size). Their spread doesn't show this error, and how it's shared among the steps is unknown.", "A random 162 steps were searched again on PET-MAD alone, about three times as hard and from another seed. In rev-vdW-DF2 its top was over 0.1 eV lower (about 14% of a typical barrier) in 24, and that much higher in 11. Only 10 of the lower ones were converged saddles that lead to the products, and those were at most 0.5 eV lower.", "As a test of the program alone, VASP made r²SCAN+rVV10 single points on the same structures for 1099 steps of smaller fragments without spin. Its barriers differed from our DFT code's by a mean 0.004 eV (0.6% of their mean size), and by at most 0.03."], "outcome": "The top is a saddle that was converged on DFT's forces, with a negative curvature along its mode. DFT relaxations from its two sides gave the structures before and after it. Those could stop at 0.05 eV/Å, so either may be a shelf and no true minimum.", "top_above_the_reactants_eV": {"rev-vdW-DF2": 0.27, "r²SCAN+rVV10": 0.26, "optB88-vdW": 0.29, "RPBE": 0.32, "range": "0.06 eV, 21% of their mean size (0.03 eV without RPBE)"}, "top_above_the_free_molecule_eV": {"rev-vdW-DF2": -0.89, "r²SCAN+rVV10": -1.02, "optB88-vdW": -0.92, "RPBE": 0.06, "range": "1.08 eV, 149% of their mean size (0.13 eV without RPBE)", "signs": "differ, but only by RPBE's"}, "reaction_energy_eV": {"rev-vdW-DF2": 0.03, "r²SCAN+rVV10": -0.17, "optB88-vdW": 0.18, "RPBE": 0.16, "range": "0.35 eV, 259% of their mean size (0.35 eV without RPBE)", "signs": "differ"}, "rates": {"about": "By transition-state theory, at kT/h over the highest in free energy of the top and the two sides, with no tunnelling, diffusion or count of equivalent paths. Where two fragments meet, a constant is per site, and is to be multiplied by both coverages. The adsorbate's atoms vibrate harmonically on a rigid slab, with imaginary modes and those under 50 cm⁻¹ raised to that, which understates the entropy of what is loosely bound.", "°C": [200, 300, 400], "forward": {"rev-vdW-DF2_zero_point_change_to_the_top_eV": -0.01, "rev-vdW-DF2_prefactor_over_the_top_at_300_°C_per_s": "3.1e+12", "log10_rate_constant_per_s": {"rev-vdW-DF2": [9.7, 10.2, 10.6], "r²SCAN+rVV10": [9.8, 10.3, 10.6], "optB88-vdW": [9.5, 10.0, 10.4], "RPBE": [9.2, 9.8, 10.2], "range": [0.6, 0.5, 0.4], "range_without_RPBE": [0.3, 0.3, 0.2]}}, "backward": {"rev-vdW-DF2_zero_point_change_to_the_top_eV": 0.01, "rev-vdW-DF2_prefactor_over_the_top_at_300_°C_per_s": "6.8e+12", "log10_rate_constant_per_s": {"rev-vdW-DF2": [10.1, 10.6, 11.0], "r²SCAN+rVV10": [8.0, 8.9, 9.5], "optB88-vdW": [11.5, 11.8, 11.9], "RPBE": [10.9, 11.3, 11.5], "range": [3.5, 2.9, 2.4], "range_without_RPBE": [3.5, 2.9, 2.4]}}, "from_the_gas": {"about": "Of an ideal gas that is trapped at every collision, and then either leaves or takes this step, on 15 sites a nm².", "collisions_per_site_and_s_at_10_Pa": [8400.0, 7600.0, 7000.0], "log10_chance_per_collision": {"rev-vdW-DF2": [0.0, 0.0, 0.0], "r²SCAN+rVV10": [0.0, 0.0, 0.0], "optB88-vdW": [0.0, 0.0, 0.0], "RPBE": [-6.1, -5.8, -5.6], "range": [6.1, 5.8, 5.6], "range_without_RPBE": [0.0, 0.0, 0.0]}}}, "in_rev-vdW-DF2": {"apart": {"Al(CH3)2Cl*": "Al to 1 Al and 1 Ni; Cl to 1 Al", "Al(CH3)Cl*": "Al to 2 Al and 2 Ni; Cl to 1 Al", "CH3*": "C to 1 Al and 2 Ni"}, "along_the_path": {"before": {"eV_against_the_top_on_the_structures_mesh": -0.27, "parting_Al1–C6_Å": 1.99, "bonded": "Al to 1 Al and 1 Ni; Cl to 1 Al"}, "top": {"eV_against_the_top_on_the_structures_mesh": 0.0, "parting_Al1–C6_Å": 2.88, "bonded": "Al to 2 Al and 1 Ni; C to 1 Al; Cl to 1 Al"}, "after": {"eV_against_the_top_on_the_structures_mesh": -0.14, "parting_Al1–C6_Å": 4.04, "bonded": "Al to 2 Al and 2 Ni; C to 1 Al; Cl to 1 Al"}}, "at_the_top": {"bonds_to_the_slab_Å": {"Al1–Ni(s)": [2.29], "Al1–Al(s)": [3.0, 3.1], "C6–Al(s)": [2.06], "Cl10–Al(s)": [2.56]}, "own_bonds_Å": {"Al1–C2": 1.96, "Al1–Cl10": 2.26}, "bader_charge_e": -0.22, "bader_charges_e": {"Al1": 2.02, "C2": -0.73, "C6": -0.69, "Cl10": -0.85}, "work_function_eV": {"clean": 4.89, "with_it": 4.71}, "d_band_centre_of_the_bonded_atoms_when_clean_eV": -1.53, "largest_move_of_a_slab_atom_Å": 0.35, "wavenumbers_cm-1": "74i 47 66 72 85 106 114 146 155 200 246 355 410 564 615 626 647 668 1156 1174 1373 1394 1395 1400 2885 2925 2953 2998 3015 3016", "structure_Å": "Al1 0.00 0.00 2.06; C2 -1.10 0.28 3.65; H3 -1.25 1.37 3.81; H4 -2.10 -0.18 3.54; H5 -0.62 -0.12 4.56; C6 0.52 -2.82 2.38; H7 0.32 -3.89 2.52; H8 1.50 -2.61 2.83; H9 -0.26 -2.30 2.98; Cl10 2.19 0.13 2.62; Al(s) 0.53 -2.53 0.35; Al(s) 2.25 -0.19 0.08; Ni(s) -0.29 -0.15 -0.20"}}, "run_times": ["a search for a fragment's poses with the learned potential PET-MAD (74 atoms): 633 s on 16 vCPUs (AMD EPYC).", "a search for a step's saddles with the learned potential PET-MAD (74 atoms): 426 s on 16 vCPUs (AMD EPYC).", "rev-vdW-DF2 search for a saddle and its ends in our DFT code, with the learned potential PET-MAD choosing the steps, 2 runs (74 atoms): 352 to 594 s each on 16 vCPUs (AMD EPYC).", "rev-vdW-DF2 relaxation of a slab in our DFT code (64 atoms): 23 s on 16 vCPUs (AMD EPYC).", "rev-vdW-DF2 single point on a slab in our DFT code, with a search for lower electronic states, 3 runs (64 to 74 atoms): 12 to 212 s each on 16 vCPUs (AMD EPYC).", "r²SCAN+rVV10 single point on a slab in our DFT code, with a search for lower electronic states, 2 runs (64 to 74 atoms): 68 to 133 s each on 16 vCPUs (AMD EPYC).", "optB88-vdW single point on a slab in our DFT code, with a search for lower electronic states, 2 runs (64 to 74 atoms): 25 to 48 s each on 16 vCPUs (AMD EPYC).", "RPBE single point on a slab in our DFT code, with a search for lower electronic states, 2 runs (64 to 74 atoms): 17 to 30 s each on 16 vCPUs (AMD EPYC).", "searches for saddles and their ends with a learned potential, and not DFT (74 atoms): 17 s on one shared H100.", "rev-vdW-DF2 force constants of an adsorbate by finite differences in our DFT code, 2 runs (74 atoms): 380 to 419 s each on 16 vCPUs (AMD EPYC)."]}